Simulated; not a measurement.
{"formula": "K2Cr2SnS6", "space_group": "C2/m", "property": "band gap", "method": {"name": "HSE06, without phonons or spin–orbit coupling, but for the values that name the coupling", "program": "dft", "known_error": "In our tests on 44 magnetic insulators of 3d metals, HSE06 missed the measured gap, mostly an edge of absorption, by 0.7 eV on average, and was usually too wide."}, "notes": ["Whether the gap is direct is judged in the zone of the magnetic cell, which is twice as large as the crystal's primitive cell and folds its bands.", "HSE06 can open a false gap in a magnetic chalcogenide, pnictide or intermetallic compound of V, Cr, Fe, Co or Ni that is really a metal, or make a real gap far too wide: in one of our tests three times the measured one.", "Excitations within a partly filled d shell can absorb light far below this gap.", "That is with the moments along c, and is only an estimate, since a magnet's band edges may be other states in the two methods.", "The remaining notes are on the crystal's structure and ground state.", "r²SCAN can choose the wrong magnetic order, or give one to a crystal that really has none."], "structure": {"cell": {"a": 6.255, "b": 10.884, "c": 7.7, "beta": 105.17}, "sites": [["K", "4g", 0, 0.1641, 0], ["Cr", "4h", 0, 0.3329, 0.5], ["Sn", "2c", 0, 0, 0.5], ["S", "4i", 0.289, 0, 0.3185], ["S", "8j", 0.2321, 0.1742, 0.6794]], "relaxed_in": "r²SCAN", "starting_structure": "a calculated one from the Alexandria database"}, "values": {"band_gap_eV": 2.61, "gap_type": "indirect", "least_direct_gap_eV": 2.8, "band_gap_with_spin_orbit_eV": 2.58}, "ground_state": {"method": "r²SCAN", "program": "dft", "energy_above_hull_meV_per_atom": 0, "band_gap_eV": 2.06, "band_gap_with_spin_orbit_eV": 2.03, "magnetic_order": "antiferromagnetic"}, "notes_on_the_results": {"notes": ["The gap with spin–orbit coupling is HSE06's, less the 0.03 eV that the coupling takes from the gap in r²SCAN on this structure."]}, "run_times": {"this_property": ["HSE06 single point with band energies (22 atoms, 18 k-points, bands at 6 k-points, spin-polarised): 31 s on 16 vCPUs (AMD EPYC)."]}}